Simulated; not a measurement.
{"formula": "CrAg7", "space_group": "Fm-3m", "property": "orbital make-up of the electronic states", "method": {"name": "r²SCAN, with Löwdin's projections of the states", "program": "our DFT code", "known_error": "In our tests on 61 crystals, our DFT code and VASP agreed within 0.05 eV on a centre and 1 point on a share nine times in ten, but another choice of orbitals often changes a share by 10 to 60% of itself, and typically moves a centre by 0.1 eV, or by 0.3 for an early metal's d and 0.7 for a metal's p."}, "notes": ["Our DFT code projects the states on free atoms' orbitals, made orthogonal by Löwdin's method, and our own script averages over energy, so counts and shares are approximate.", "A shell's centre is the mean energy of the middle 80% of its filled states, over all its element's atoms, and its marks are the means around their 10% and 90% points. Its count includes its share of the bonds, so a formally empty shell has one too.", "Energies are from the Fermi level, and states are counted down to −12 eV, or −17 for Cr 3d. A shell may have gaps between its marks, so its centre is a mean and needn't be a level. Weight in a distant band can pull a mark far out, and the centre too.", "Densities of states are of both spins, and are converged to about 5%, except beside narrow peaks and in dips. Those at the Fermi level are averaged over about 0.1 eV, so beside a steep edge they take in its tail.", "The remaining notes are on the crystal's structure and ground state.", "r²SCAN puts the magnetic metals Cr, Fe and Co too low in energy beside many of their compounds, so one that has been made can seem unstable, most of all where that element is among its competing phases.", "r²SCAN can give a metal moments that are too large, or that the real one lacks, and can choose the wrong order."], "caution": "Some of these results are doubtful; see the notes after them.", "values": {"filled_shells": {"Cr 3d": {"electrons_per_atom": 5.0, "centre_eV": -1.59, "lower_mark_eV": -4.2, "upper_mark_eV": -1.0}, "Ag 4d": {"electrons_per_atom": 9.9, "centre_eV": -4.86, "lower_mark_eV": -6.2, "upper_mark_eV": -3.5}}, "states_at_the_fermi_level_per_eV_per_atom": 0.26, "mean_states_per_eV_per_atom_in_ranges_from_the_fermi_level": {"−1.5 to 0 eV": 0.53, "−0.3 to 0 eV": 0.25, "0 to 0.3 eV": 0.31, "0 to 1.5 eV": 0.28}, "shares_at_the_fermi_level_percent": {"Ag 4d": 12, "Cr 3d": 11, "the rest": 77}, "states_at_the_fermi_level_per_eV_per_atom_of_its_element": {"Cr 3d": 0.23, "Ag 4d": 0.035}}, "structure": {"cell": {"a": 8.198}, "sites": [["Cr", "4a", 0, 0, 0], ["Ag", "4b", 0.5, 0.5, 0.5], ["Ag", "24d", 0, 0.25, 0.25]], "relaxed_in": "r²SCAN", "starting_structure": "a calculated one from the Alexandria database"}, "ground_state": {"method": "r²SCAN", "program": "our DFT code", "energy_above_hull_meV_per_atom": 85, "magnetic_order": "ferromagnetic"}, "notes_on_the_results": {"notes": ["Within 1.5 eV of the Fermi level the density of states, per eV and atom and averaged over about 0.1 eV, is highest (1.39) at −1.40 eV. It stays above half of that from −1.53 to −1.12 eV, which reaches beyond those 1.5 eV. Within 1.5 eV of the Fermi level it is lowest (0.22) at +1.00 eV.", "The rest of the states lies in shells that aren't named, such as most elements' outer s, or in no orbital, as between the atoms. At the Fermi level it is so large that the named shells are a poor description. Most metals' empty p shells aren't projected on, so their neighbours' counts and shares take in part of that weight."]}, "run_times": {"this_property": ["Our DFT code, r²SCAN single point with density of states (8 atoms, 8×8×8 k-mesh, 14×14×14 k-mesh for the density of states, spin-polarised): 21 s on 16 vCPUs (Intel Xeon)."]}}